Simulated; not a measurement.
{"formula": "Th4OsRhTe2", "space_group": "P2/m", "property": "plasma frequency and Fermi velocity", "method": {"name": "r²SCAN+rVV10", "program": "The DFT code and BoltzTraP2 26.3.1", "known_error": "In our tests on 28 metals, its plasma frequencies missed the measured ones by 13% in the median and were mostly too high, most of all in the magnets Fe and FeSn, at 1.7 and 2.6 times the measured."}, "notes": ["BoltzTraP2 interpolated the bands from 666 irreducible k-points. The sums over the Fermi surface are at 300 K, without spin–orbit coupling. The plasma frequency is Drude's, unscreened. All electrons are taken to have one mean free path λ, which isn't calculated. Correlations that make electrons heavier are left out."], "values": {"plasma_frequency_eV": 2.99, "rms_fermi_velocity_1e5_m_per_s": 4.44, "resistivity_times_mean_free_path_1e-16_ohm_m2": 25.7, "lowest_plasma_frequency_eV": 1.7, "highest_plasma_frequency_eV": 3.48, "resistivity_times_mean_free_path_along_best_axis_1e-16_ohm_m2": 19.3, "resistivity_times_mean_free_path_along_worst_axis_1e-16_ohm_m2": 72.3}, "structure": {"cell": {"a": 7.214, "b": 4.174, "c": 8.044, "beta": 107.43}, "sites": [["Th", "2m", 0.2627, 0, 0.8], ["Th", "2n", 0.2295, 0.5, 0.2], ["Os", "1a", 0, 0, 0], ["Rh", "1e", 0.5, 0.5, 0], ["Te", "1f", 0, 0.5, 0.5], ["Te", "1g", 0.5, 0, 0.5]], "relaxed_in": "r²SCAN+rVV10", "starting_structure": "a calculated one from the Alexandria database"}, "ground_state": {"method": "r²SCAN+rVV10", "program": "dft", "energy_above_hull_meV_per_atom": 0, "magnetic_order": "none"}, "notes_on_the_results": {"notes": ["The plasma frequency is 3.48 eV along a, 3.45 along b and 1.70 normal to the ab plane, with a root mean square of 2.99. On their own k-mesh, these sums have 0.50 states per eV and atom at the Fermi level.", "The resistivity times λ is 19.3 × 10⁻¹⁶ Ω m² along b, 19.6 along a and 72.3 normal to the ab plane, with a harmonic mean of 25.7."]}, "run_times": {"this_property": ["r²SCAN+rVV10 single point with band energies, 5 runs (8 atoms, 200 k-points): from 8 s (bands at 95 k-points) to 27 s (bands at 666 k-points) on 16 vCPUs, summing to 89 s.", "BoltzTraP2, band interpolation and Boltzmann transport, 3 runs (8 atoms, 5 bands): from 4 s (95 irreducible k-points) to 4 s (666 irreducible k-points) on 4 vCPUs (AMD EPYC), summing to 12 s.", "Together these used 25 vCPU-minutes."]}}